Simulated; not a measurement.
{"material": "amorphous In₃₈Sn₃₅Zn₂₇ oxide", "family": "amorphous oxide semiconductors", "design": {"base": "Sn", "second": "Zn", "second_percent": 27, "third": "In", "third_percent": 38, "fourth": null, "fourth_percent": 0}, "nominal_atomic_percent": {"In": 14.96, "O": 60.63, "Sn": 13.78, "Zn": 10.63}, "method": "The learned potential PET-MAD-S 1.6 cooled 6 melts of about 102 atoms (starting temperature 3000 to 4100 K) at 65 to 800 K/ps, with its pressure corrected to DFT's, to 45% of their starting temperature, and then to 300 K in a few ps. r²SCAN+rVV10 then relaxed each glass's atoms and volume at 0 K. Springs kept the hot anions from pairing. So fast a quench leaves more disorder than a real glass has, and the composition may really crystallise or unmix. VASP then calculated the cells in r²SCAN+rVV10 at one k-point, without spin. A cell counts as relaxed if no force is over 0.15 eV/Å. A learned potential proposes how the ions follow a strain or a field, and directions in which it slides are pinned. That can leave one cell's modulus a fifth too high. The moduli are Voigt's averages, an upper bound. Neighbours are counted within 1.32 times the cation's usual distance to its three nearest anions, and their means are over the cations. The mean bond length averages each kind of bond's median. The formation energy is from the elements' crystals and molecules, whose runs had their own cutoff and k-meshes, with no correction. The electrons' responses are plain r²SCAN's. ε∞ is from our DFT code, by perturbation theory on a 3×3×3 mesh, with the cells as VASP had relaxed them. The ions' part of κ is VASP's, with Born charges from a finite field at one k-point. The spectrum is VASP's, of independent electrons on a 3×3×3 mesh, with the empty bands raised by HSE06's shift. Tauc's line is fitted where α is 30,000 to 200,000 per cm, and no gap is given where it ends well below the cells' lowest transitions. The index is at 633 nm, from our DFT code's ε∞, with that spectrum's dispersion.", "check_against_measurements": {"summary": "Against measurements on dense films and bulk glasses of oxides and oxynitrides, this method's mean error, and its root-mean-square error in a change, were: density 1% low and 5% (45 cases); Young's modulus 18% low and 21% (29 cases); index 1% high and 3% (34 cases); dielectric constant κ 3% low and 37% (76 cases); Tauc gap 13% low and 23% (31 cases, and 1 with no value). Over amorphous materials of all sorts, they were 1% high and 2% for 50 bond lengths, and 1% high and 13% for 53 coordination numbers. No formation energy or thermal conductivity was compared. Those cases had ε∞ from VASP's finite field at one k-point, so the index and κ with our DFT code's ε∞ haven't been compared with measurements.", "properties": {"density": {"bar": "met", "least_change_taken_as_resolved": "12%"}, "Young's modulus": {"bar": "missed, with an error in a change of 21% (23% among films), against a bar of 11% and 64% for predicting no change", "least_change_taken_as_resolved": "26%"}, "refractive index": {"bar": "missed, with an error in a change of 4.1% among films, against a bar of 3.5% and 19% for predicting no change", "least_change_taken_as_resolved": "7%"}, "dielectric constant κ": {"bar": "missed, with an error in a change of 37% (45% among films), against a bar of 15% and 90% for predicting no change", "least_change_taken_as_resolved": "57%"}, "mean bond length": {"bar": "missed, with an error in a change of 2.7% among films, against a bar of 2% and 22% for predicting no change", "least_change_taken_as_resolved": "4%"}, "mean coordination number": {"bar": "missed, with an error in a change of 13% (15% among films), against a bar of 10% and 69% for predicting no change", "least_change_taken_as_resolved": "17%"}}}, "density_g_per_cm3": {"mean": 6.527, "standard_error": 0.048, "cells": 6}, "youngs_modulus_gpa": {"mean": 111.277, "standard_error": 6.688, "cells": 6}, "refractive_index": {"mean": 2.176, "standard_error": 0.008, "cells": 4}, "static_dielectric_constant": {"mean": 15.185, "standard_error": 0.295, "cells": 4}, "mean_coordination": {"mean": 5.357, "standard_error": 0.032, "cells": 6}, "mean_bond_length_angstrom": {"mean": 2.085, "standard_error": 0.004, "cells": 6}, "formation_energy_ev_per_atom": {"mean": -1.724, "standard_error": 0.006, "cells": 6}, "reuss_lower_bound_on_youngs_modulus_gpa": 97.849, "neighbours": {"In": {"O": {"number": 5.652, "median_distance_angstrom": 2.157}}, "O": {"In": {"number": 1.402, "median_distance_angstrom": 2.157}, "Sn": {"number": 1.302, "median_distance_angstrom": 2.057}, "Zn": {"number": 0.776, "median_distance_angstrom": 2.002}}, "Sn": {"O": {"number": 5.75, "median_distance_angstrom": 2.057}}, "Zn": {"O": {"number": 4.431, "median_distance_angstrom": 2.002}}}, "notes_on_the_results": {"remarks": ["3 of the 6 melts showed Bragg peaks at first, and ended amorphous only when cooled again, faster.", "HSE06's highest filled and lowest empty levels at Γ, which may be a defect's, lie 2.01, 2.02, 2.17, 2.28 eV apart in the cells. It puts the six levels on each side of the gap 1.15 eV further apart, on average, than r²SCAN does.", "No Tauc gap is given, since the fitted line ends below the cells' lowest transitions.", "The cells' own indices are 2.194, 2.157, 2.170, 2.183, and those cells' mean density is 6.538 g/cm³."]}, "run_times": ["r²SCAN response to a field in our DFT code, 4 runs (99 to 104 atoms): 27 to 36 s each on one H100."]}